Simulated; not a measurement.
{"formula": "YFe2I8", "space_group": "C2/m", "property": "electric field gradients and quadrupole couplings", "method": {"name": "r²SCAN+U+rVV10 (U = 2.5 eV on Fe)", "program": "dft", "known_error": "In our tests on 74 crystals, none a known magnet or with a U, 83 quadrupole couplings lay typically 10% from the measured ones, but small ones can be far off, and in four salts with nearly degenerate d orbitals Fe's Mössbauer splittings were mostly 1.6 to 3 times too large."}, "notes": ["The gradients are for atoms at rest. Vzz is the tensor's principal value of largest size. A coupling is the size of eQVzz/h, for the isotope's tabulated quadrupole moment Q (Stone, IAEA, INDC(NDS)-0833, 2021). A site's number counts its element's sites in the structure's order.", "Spin–orbit coupling is left out, which can move the gradients at and beside I. In our tests it moved some heavy elements' by next to nothing, and Bi's in Bi₂Se₃ by over half.", "The gradients are those of the magnetic state, whose order, uneven filling of the orbitals or slight distortion can give a site a gradient or an asymmetry that the structure's symmetry forbids. Where it makes a site's atoms differ, the largest is given. An NQR line leaves out the hyperfine field of that order, which would split it.", "The remaining notes are on the crystal's structure and ground state.", "In our tests on five chlorides and bromides, the gap in r²SCAN with a U was up to 1.5 eV too narrow.", "r²SCAN+U+rVV10 can choose the wrong magnetic order, or give one to a crystal that really has none."], "caution": "Some of these results are doubtful; see the notes after them.", "structure": {"cell": {"a": 10.697, "b": 11.458, "c": 10.171, "beta": 124.05}, "sites": [["Y", "2a", 0, 0, 0], ["Fe", "4i", 0.0206, 0, 0.6501], ["I", "4i", 0.2459, 0, 0.6161], ["I", "4i", 0.3209, 0, 0.2551], ["I", "8j", 0.0495, 0.1857, 0.8117]], "relaxed_in": "r²SCAN+U+rVV10 (U = 2.5 eV on Fe)", "starting_structure": "a calculated one from the Alexandria database"}, "values": {"sites": {"Y": {"Vzz_1e21_V_per_m2": -10.3, "asymmetry": 0.11}, "Fe": {"Vzz_1e21_V_per_m2": 9.49, "asymmetry": 0.3}, "I1": {"Vzz_1e21_V_per_m2": -31.6, "asymmetry": 0.47, "Vzz_axis": "along b", "isotope": "127I", "quadrupole_coupling_size_MHz": 525, "highest_NQR_line_MHz": 152}, "I2": {"Vzz_1e21_V_per_m2": 9.81, "asymmetry": 0.5, "Vzz_axis": "towards a neighbouring Y", "isotope": "127I", "quadrupole_coupling_size_MHz": 163, "highest_NQR_line_MHz": 46.9}, "I3": {"Vzz_1e21_V_per_m2": -30.0, "asymmetry": 0.89, "Vzz_axis": "at 88° to its shortest bond (to Fe)", "isotope": "127I", "quadrupole_coupling_size_MHz": 500, "highest_NQR_line_MHz": 135}}}, "ground_state": {"method": "r²SCAN+U+rVV10", "program": "dft", "energy_above_hull_meV_per_atom": 151, "magnetic_order": "antiferromagnetic"}, "notes_on_the_results": {"notes": ["By Löwdin's projections, I1's p orbital along the axis of Vzz holds 1.89 electrons, and the two across it 1.69 each on average; I2's p orbital along the axis of Vzz holds 1.76 electrons, and the two across it 1.86 each on average; I3's p orbital along the axis of Vzz holds 1.90 electrons, and the two across it 1.72 each on average. These counts move charge from anions to cations, so they compare only between sites with like neighbours, and to about 0.03 electron. In our tests such counts followed large changes of a gradient, but not always those of about 10%.", "Where the asymmetry is near 1, Vzz's sign and axis say little.", "The remaining notes are on the crystal's structure and ground state.", "The crystal's relaxation moved far from the starting structure.", "The electrons with a U may settle in several states, and this is the lowest that a search found in this cell.", "The ground state's band edges weren't searched for again with spin–orbit coupling, so its gap with that may be too wide."]}, "run_times": {"this_property": ["r²SCAN+U+rVV10 single point with electric field gradients (22 atoms, 48 k-points, spin-polarised): 1.9 min on 16 vCPUs (Intel Xeon).", "r²SCAN+U+rVV10 single point (22 atoms, 48 k-points, spin-polarised): 3.5 min on 16 vCPUs (Intel Xeon).", "Together these used 87 vCPU-minutes."]}}